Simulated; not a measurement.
{"formula": "La4SeS3", "space_group": "Pm-3m", "property": "plasma frequency and Fermi velocity", "method": {"name": "r²SCAN+rVV10", "program": "The DFT code and BoltzTraP2 26.3.1", "known_error": "In our tests on 28 metals, its plasma frequencies missed the measured ones by 13% in the median and were mostly too high, most of all in the magnets Fe and FeSn, at 1.7 and 2.6 times the measured."}, "notes": ["BoltzTraP2 interpolated the bands from 280 irreducible k-points. The sums over the Fermi surface are at 300 K, without spin–orbit coupling. The plasma frequency is Drude's, unscreened. All electrons are taken to have one mean free path λ, which isn't calculated. Correlations that make electrons heavier are left out."], "caution": "The crystal's structure or ground state is in some doubt; see the notes after the results.", "structure": {"cell": {"a": 5.925}, "sites": [["La", "1a", 0, 0, 0], ["La", "3c", 0, 0.5, 0.5], ["Se", "1b", 0.5, 0.5, 0.5], ["S", "3d", 0.5, 0, 0]], "relaxed_in": "r²SCAN+rVV10", "starting_structure": "a calculated one from the Alexandria database"}, "values": {"plasma_frequency_eV": 5.57, "rms_fermi_velocity_1e5_m_per_s": 7.1, "resistivity_times_mean_free_path_1e-16_ohm_m2": 11.9}, "ground_state": {"method": "r²SCAN+rVV10", "program": "dft", "energy_above_hull_meV_per_atom": 17, "magnetic_order": "none"}, "notes_on_the_results": {"notes": ["On their own k-mesh, these sums have 0.61 states per eV and atom at the Fermi level.", "The remaining notes are on the crystal's structure and ground state.", "Another structure of this formula, one from Alexandria in space group Cmmm, lies 13 meV per atom below the crystal."]}, "run_times": {"this_property": ["r²SCAN+rVV10 single point with band energies, 2 runs (8 atoms, 256 k-points): 14 s (bands at 28 k-points) and 14 s (bands at 56 k-points) on 4 vCPUs.", "r²SCAN+rVV10 single point with band energies, 5 runs (8 atoms, 256 k-points): from 6 s (bands at 110 k-points) to 14 s (bands at 320 k-points) on 16 vCPUs (AMD EPYC), summing to 54 s.", "BoltzTraP2, band interpolation and Boltzmann transport, 4 runs (8 atoms, 6 bands): from 7 s (56 irreducible k-points) to 9 s (28 irreducible k-points) on 4 vCPUs (Intel Xeon), summing to 32 s.", "Together these used 18 vCPU-minutes."]}}